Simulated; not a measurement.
{"formula": "MgPtAg2", "space_group": "P4/mmm", "property": "orbital make-up of the electronic states", "method": {"name": "r²SCAN, with Löwdin's projections of the states", "program": "our DFT code", "known_error": "In our tests on 61 crystals, our DFT code and VASP agreed within 0.05 eV on a centre and 1 point on a share nine times in ten, but another choice of orbitals often changes a share by 10 to 60% of itself, and typically moves a centre by 0.1 eV, or by 0.3 for an early metal's d and 0.7 for a metal's p."}, "notes": ["Our DFT code projects the states on free atoms' orbitals, made orthogonal by Löwdin's method, and our own script averages over energy, so counts and shares are approximate.", "A shell's centre is the mean energy of the middle 80% of its filled states, over all its element's atoms, and its marks are the means around their 10% and 90% points. Its count includes its share of the bonds, so a formally empty shell has one too.", "Energies are from the Fermi level, and states are counted down to −12 eV. A shell may have gaps between its marks, so its centre is a mean and needn't be a level. Weight in a distant band can pull a mark far out, and the centre too.", "Densities of states are of both spins, and are converged to about 5%, except beside narrow peaks and in dips. Those at the Fermi level are averaged over about 0.1 eV, so beside a steep edge they take in its tail.", "These states are calculated without spin–orbit coupling, which would split Pt 5d."], "caution": "Some of these results are doubtful; see the notes after them.", "values": {"filled_shells": {"Pt 5d": {"electrons_per_atom": 9.4, "centre_eV": -2.85, "lower_mark_eV": -5.3, "upper_mark_eV": -1.7}, "Ag 4d": {"electrons_per_atom": 9.8, "centre_eV": -5.15, "lower_mark_eV": -6.3, "upper_mark_eV": -3.3}}, "states_at_the_fermi_level_per_eV_per_atom": 0.24, "mean_states_per_eV_per_atom_in_ranges_from_the_fermi_level": {"−1.5 to 0 eV": 0.29, "−0.3 to 0 eV": 0.22, "0 to 0.3 eV": 0.24, "0 to 1.5 eV": 0.28}, "shares_at_the_fermi_level_percent": {"Pt 5d": 17, "Ag 4d": 9, "the rest": 74}, "states_at_the_fermi_level_per_eV_per_atom_of_its_element": {"Pt 5d": 0.16, "Ag 4d": 0.043}}, "structure": {"cell": {"a": 3.958, "c": 4.181}, "sites": [["Mg", "1a", 0, 0, 0], ["Pt", "1c", 0.5, 0.5, 0], ["Ag", "2e", 0, 0.5, 0.5]], "relaxed_in": "r²SCAN", "starting_structure": "a calculated one from the Alexandria database"}, "ground_state": {"method": "r²SCAN", "program": "our DFT code", "energy_above_hull_meV_per_atom": 108, "magnetic_order": "none"}, "notes_on_the_results": {"notes": ["Within 1.5 eV of the Fermi level the density of states, per eV and atom and averaged over about 0.1 eV, is highest (0.57) at the lower end of that range. Within 1.5 eV of the Fermi level it is lowest (0.19) at −0.40 eV.", "The rest of the states lies in shells that aren't named, such as most elements' outer s, or in no orbital, as between the atoms. At the Fermi level it is so large that the named shells are a poor description. Most metals' empty p shells aren't projected on, so their neighbours' counts and shares take in part of that weight."]}, "run_times": {"this_property": ["Our DFT code, r²SCAN single point with density of states (4 atoms, 9×9×9 k-mesh, 4,624-point k-mesh for the density of states): 14 s on 4 vCPUs (AMD EPYC)."]}}